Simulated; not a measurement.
{"formula": "SrIn2(P2O7)2", "space_group": "C2/c", "property": "band gap under pressure", "method": {"name": "r²SCAN, from cells of slightly less and more volume with the shape and atoms relaxed, at 0 K", "program": "dft", "known_error": "In our tests of r²SCAN on nine mostly stiff crystals without moments, the gap's dE/d ln V was on average 1.0 eV from the measured one and its dE/dP 7 meV per GPa, though a soft crystal's error per GPa can be many times that."}, "notes": ["The remaining notes are on the crystal's structure and ground state.", "The gap in r²SCAN is typically 20 to 30% too narrow, by our tests."], "values": {"gap_slope_with_pressure_meV_per_GPa": 55.1, "gap_slope_with_log_volume_eV": -4.55, "least_direct_gap_slope_with_log_volume_eV": -5.65, "hydrostatic_bulk_modulus_GPa": 82.6}, "structure": {"cell": {"a": 16.398, "b": 6.59, "c": 10.183, "beta": 92.24}, "sites": [["Sr", "4e", 0, 0.2194, 0.25], ["In", "8f", 0.1169, 0.2922, 0.6193], ["P", "8f", 0.0785, 0.302, 0.923], ["P", "8f", 0.1774, 0.0325, 0.3572], ["O", "8f", 0.0061, 0.1587, 0.9023], ["O", "8f", 0.0733, 0.4144, 0.0528], ["O", "8f", 0.0877, 0.4369, 0.803], ["O", "8f", 0.1261, 0.1955, 0.4214], ["O", "8f", 0.1405, 0.0055, 0.7186], ["O", "8f", 0.1613, 0.1723, 0.9383], ["O", "8f", 0.2331, 0.4281, 0.6344]], "relaxed_in": "r²SCAN", "starting_structure": "a calculated one from the Open Quantum Materials Database"}, "ground_state": {"method": "r²SCAN", "program": "dft", "energy_above_hull_meV_per_atom": 0, "band_gap_eV": 4.67, "magnetic_order": "none"}, "notes_on_the_results": {"notes": ["With 2% less and more volume (steps of 0.02 in ln V), and the shape and atoms relaxed, the pressure changes by +1.73 and −1.57 GPa, which is a bulk modulus of 82.6 GPa. Each 1% of volume changes a by 0.21%, b by 0.54% and c by 0.26%, and the angles too.", "The r²SCAN gap changes by +89 meV when squeezed and by −93 meV when stretched, so dE/d ln V is −4.55 eV and dE/dP is 55.1 meV per GPa.", "The least direct gap changes by +109 meV when squeezed and by −117 meV when stretched, so its dE/d ln V is −5.65 eV and its dE/dP is 68.5 meV per GPa."]}, "run_times": {"this_property": ["r²SCAN relaxation in a fixed cell, 7 runs (42 atoms, 72 k-points): from 20 s (4 steps) to 2.3 min (7 steps) on 16 vCPUs, summing to 5.3 min.", "r²SCAN single point with band energies, 3 runs (42 atoms, 24 k-points): from 25 s (bands at 27 k-points) to 53 s (bands at 50 k-points) on 16 vCPUs (Intel Xeon), summing to 2.2 min.", "Together these used 2.0 vCPU-hours."]}}